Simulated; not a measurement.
{"formula": "SbPS4", "space_group": "P-1", "property": "point defect", "of": {"defect": "Sm on Sb's site", "site": ["Sb", "2i", 0.4142, 0.4834, 0.8418]}, "method": {"name": "r²SCAN+rVV10 supercell at one k-point, searched from several starting structures in PBEsol, corrected for its size, and set against HSE06's band edges, with the 4f electrons of Sm held in the core, as many as Sm³⁺ has", "program": "VASP 6.6.1, with our DFT code for the band edges and the permittivity, and pydefect 0.10.1 for the correction", "known_error": "This sort of defect wasn't checked systematically, but donors' levels deeper than 0.1 eV were 0.4 eV from measured ones on average, and anion vacancies' 0.6 eV; any level at which the 4f shell of Sm gains or loses an electron is missing, and so is any charge that needs one; formation energies were 0.5 eV off for Schottky and Frenkel pairs, nearly all in halides, and a like calculation of neutral oxygen vacancies was 0.8 eV off."}, "notes": ["The 4f electrons of Sm are held in the core, so any band edge, level or trapping that they would bring is left out.", "An electron that might trap itself beside it wasn't sought. Only the nearest neighbours are listed, so longer bonds may be left out.", "The remaining notes are on the crystal's structure and ground state.", "The gap in r²SCAN+rVV10 is typically 20 to 30% too narrow, by our tests."], "caution": "Some of these results are doubtful; see the notes after them.", "structure": {"cell": {"a": 6.322, "b": 13.014, "c": 22.477, "alpha": 89.91, "beta": 90.07, "gamma": 93.39}, "sites": [["Sb", "2i", 0.085, 0.4965, 0.3203], ["Sb", "2i", 0.1194, 0.773, 0.0878], ["Sb", "2i", 0.1436, 0.9837, 0.342], ["Sb", "2i", 0.3522, 0.9945, 0.8212], ["Sb", "2i", 0.385, 0.2706, 0.5869], ["Sb", "2i", 0.4142, 0.4834, 0.8418], ["P", "2i", 0.066, 0.4323, 0.1751], ["P", "2i", 0.114, 0.7965, 0.4467], ["P", "2i", 0.1411, 0.023, 0.1287], ["P", "2i", 0.3572, 0.9337, 0.6752], ["P", "2i", 0.3999, 0.2946, 0.9451], ["P", "2i", 0.4267, 0.5197, 0.6295], ["S", "2i", 0.0066, 0.5787, 0.1997], ["S", "2i", 0.0317, 0.76, 0.3612], ["S", "2i", 0.0502, 0.9126, 0.1895], ["S", "2i", 0.1194, 0.9032, 0.8997], ["S", "2i", 0.1548, 0.1983, 0.5022], ["S", "2i", 0.1578, 0.9253, 0.6037], ["S", "2i", 0.189, 0.1911, 0.9845], ["S", "2i", 0.2133, 0.6468, 0.8476], ["S", "2i", 0.2424, 0.6308, 0.6615], ["S", "2i", 0.1953, 0.8671, 0.7469], ["S", "2i", 0.2645, 0.4458, 0.5601], ["S", "2i", 0.2671, 0.4364, 0.943], ["S", "2i", 0.211, 0.3665, 0.2474], ["S", "2i", 0.282, 0.938, 0.4431], ["S", "2i", 0.2838, 0.9471, 0.0599], ["S", "2i", 0.2626, 0.424, 0.1036], ["S", "2i", 0.301, 0.6949, 0.4873], ["S", "2i", 0.2962, 0.4068, 0.3998], ["S", "2i", 0.3539, 0.1345, 0.1595], ["S", "2i", 0.3331, 0.7017, 0.0025], ["S", "2i", 0.3852, 0.1469, 0.348], ["S", "2i", 0.4526, 0.0795, 0.7004], ["S", "2i", 0.4726, 0.2599, 0.8594], ["S", "2i", 0.4906, 0.409, 0.6901]], "relaxed_in": "r²SCAN+rVV10", "starting_structure": "a measured one from the Crystallography Open Database"}, "values": {"stable_charges": null, "transition_levels": null, "formation_energy_with_fermi_level_at_valence_band_top_eV": null, "formation_energy_with_fermi_level_in_mid_gap_eV": null}, "ground_state": {"method": "r²SCAN+rVV10", "program": "our DFT code", "energy_above_hull_meV_per_atom": 0, "magnetic_order": "none"}, "notes_on_the_results": {"notes": ["Charges from +2 to −2 were calculated, in a supercell of 144 atoms whose images lie 12.6 Å apart. There, at one mean-value k-point, away from Γ, VASP relaxed 20 defect structures with PBEsol, and then, with r²SCAN+rVV10, the best at each charge that the defect held. A relaxation stops, often at its first step in the second functional, once it is predicted to gain under 4 meV more in the first or 8 meV in the second, and that gain is counted. One that runs out of steps may have up to 50 meV left. The size correction (after Kumagai and Oba) uses a static permittivity of 7 to 22 by axis. Of three sites it is on the one that is lowest at a charge of 0, by 0.00 and 0.03 eV in PBEsol. Its other charges were started only there, and on another site its levels may differ. Of the six sites that Sb has, only three were calculated.", "The band edges are HSE06's, by our DFT code, 2.7 eV apart. Aligned by the mean electrostatic potential, HSE06's valence-band top lies 0.31 eV below r²SCAN+rVV10's, and its conduction-band bottom 0.25 eV above r²SCAN+rVV10's, whose gap is 2.19 eV with the supercell's settings. These values leave out spin–orbit coupling, which narrows the ground state's gap by 0.04 eV. Unless it is said below, a deep level stays put while those edges move, so its depth changes by that edge's shift.", "The defect's levels aren't settled, since the search for a trapped hole found only one that has at most a quarter of its orbital on any one atom, and whose depth this method can't give.", "What follows is what came out all the same, and none of it is settled. The states that are counted give no level in the gap.", "At a charge of 0, it has 7 S at 2.77 to 3.09 Å and 1 P at 3.35 Å, where Sb had 5 S at 2.52 to 2.98 Å and 1 P at 3.42 Å, and lies 0.7 Å off the site.", "At a charge of −2 it can rearrange, but the best such structure that was found misses being stable by 0.00 eV where it comes nearest: it has 7 S at 2.79 to 3.06 Å and 1 P at 3.31 Å, where Sb had 5 S at 2.52 to 2.98 Å and 1 P at 3.42 Å, and lies 0.6 Å off the site.", "Formation energy, not settled: 0.65 eV with the Fermi level in mid-gap (0.65 eV at the valence-band top and 0.65 eV at the conduction-band bottom), under the conditions of growth that favour the defect most, with chemical potentials, counted from the elements at 0 K, of −6.83 eV for Sm and −1.18 eV for Sb, in equilibrium with solid SmPS₄ from the Materials Project. The competing phases have Sm only as trivalent, so a real phase with another valence could raise the defect's least cost.", "These further numbers aren't settled. At a charge of +1 the search for a trapped hole found one that is bound by 0.17 eV, but only 19% of it lies on its leading atom. The distortion that traps the hole costs 0.37 eV, so that its light would peak at 2.21 eV."]}, "run_times": {"this_property": ["Our DFT code, r²SCAN single point, 2 runs (72 atoms): 3 s (6 k-points) and 3 s (24 k-points) on one H100 GPU.", "Our DFT code, r²SCAN single point with band energies, 3 runs (72 atoms, 6 k-points): from 24 s (bands at 14 k-points) to 55 s (bands at 32 k-points) on 16 vCPUs (AMD EPYC), summing to 2.2 min.", "Our DFT code, r²SCAN single point with band energies (72 atoms, 12 k-points, bands at 4 k-points): 4 s on one H100 GPU.", "Our DFT code, HSE06 single point (72 atoms, 4 k-points): 5.5 min on 32 vCPUs (AMD EPYC).", "Our DFT code, r²SCAN DFPT Γ-point phonons, permittivity and Born charges with their ground state (72 atoms, 8 k-points, further k-points of its own for the field's response): 53 min on 16 vCPUs (Intel Xeon).", "pydefect, finite-size charge corrections, 26 runs: 2 to 25 s each on 4 vCPUs, summing to 2.3 min.", "Its runs, timed or not, include those on the perfect crystal, and any on an element, but not those behind its hull of competing phases."]}}